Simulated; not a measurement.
{"formula": "KMgCoH6", "space_group": "P312", "property": "relaxed structure and formation energy", "method": {"name": "r²SCAN", "program": "dft", "known_error": "On compounds other than oxides and halides in our tests, it missed measured formation enthalpies by 0.06 eV per atom and volumes by 1.6% on average. Its competing phases and elements may have used any of our builds. Put on one zero, their energies agreed within 0.13 meV per atom in nine of ten, but about one magnetic run in fifty ended in another state."}, "notes": ["A learned potential took the relaxation's first steps, and DFT finished it. No distortion of lower symmetry was looked for, except any that an order of spins or orbitals brings, so the crystal may be unstable against one.", "The hull is built from a list of measured and predicted phases of these elements, in the same method. Most of those were relaxed by a learned potential and then loosely by DFT, which in a few left the potential's cell as it was.", "In our tests the cohesive energies of 22 transition metals missed by 0.4 eV per atom on average, and a compound carries its elements' errors in proportion.", "The formation energy leaves out zero-point energy, which matters with so much hydrogen.", "Our list of phases has no other structure of this formula, so none was compared.", "The gap in r²SCAN is typically 20 to 30% too narrow, by our tests."], "values": {"formation_energy_eV_per_atom": -0.28, "energy_above_hull_meV_per_atom": 0, "cohesive_energy_eV_per_atom": 2.65, "band_gap_eV": 2.62, "gap_is_direct": true, "least_direct_gap_eV": 2.62, "density_g_per_cm3": 2.05, "volume_Å3_per_atom": 11.54, "magnetic_order": "none", "dimensions_of_bonding": 3, "is_polar": false, "nearest_neighbours_Å": {"Co–H": 1.53, "Mg–H": 1.97, "K–H": 2.55}, "neighbours": {"K": "6 H at 2.55 Å", "Mg": "6 H at 1.97 Å", "Co": "6 H at 1.53 Å [CoH₆ octahedron, angles 86 to 94°]", "H": "1 Co at 1.53 Å, 1 Mg at 1.97 Å and 1 K at 2.55 Å"}, "shortest_distances_of_other_pairs_Å": {"Mg–Co": 2.67, "K–Mg": 3.87, "K–Co": 3.87}, "lowest_mixture_of_other_formulas": [{"formula": "Mg3Co2H12", "space_group": "P-4m2", "share_of_atoms": 0.63, "formation_energy_eV_per_atom": -0.256, "structure_is_from": "our own calculations"}, {"formula": "K3CoH6", "space_group": "Pnma", "share_of_atoms": 0.37, "formation_energy_eV_per_atom": -0.303, "structure_is_by_analogy": true}], "energy_above_that_mixture_meV_per_atom": -7}, "structure": {"cell": {"a": 4.62, "c": 5.619}, "sites": [["K", "1a", 0, 0, 0], ["Mg", "1d", "1/3", "2/3", 0.5], ["Co", "1f", "2/3", "1/3", 0.5], ["H", "6l", 0.4053, 0.0714, 0.6669]], "relaxed_in": "r²SCAN", "before_relaxation": {"source": "a calculated one from the Alexandria database", "space_group": "P312", "cell": {"a": 4.617, "c": 5.586}, "sites": [["K", "1a", 0, 0, 0], ["Mg", "1d", "1/3", "2/3", 0.5], ["Co", "1f", "2/3", "1/3", 0.5], ["H", "6l", 0.4065, 0.0731, 0.6718]]}}, "notes_on_the_results": {"notes": ["Through its 6 H, Mg shares edges with 3 Co. Through its 6 H, Co shares edges with 3 Mg. That count leaves out K.", "The formation energy is relative to bcc K, hcp Mg, ferromagnetic fcc Co (lower in r²SCAN than its usual form) and H₂ molecules.", "No moments survive from a start with parallel spins.", "The band gap is direct, at a point near k = (0.67, −0.33, 0.42). The valence bands are as high at a point near k = (0.67, −0.33, 0.12), to within 0.01 eV. Here k is in the reciprocal axes of the conventional cell."]}, "run_times": {"relaxation_and_ground_state": ["The learned potential PET-OMat, first guess at the structure, which DFT may not use (9 atoms): 8 s on 4 vCPUs (Intel Xeon).", "r²SCAN single point, 2 runs (9 atoms): 10 s (100 k-points, spin-polarised) and 12 s (448 k-points) on 4 vCPUs (AMD EPYC).", "r²SCAN relaxation (9 atoms, 100 k-points, 5 steps): 8 s on 4 vCPUs (Intel Xeon).", "r²SCAN single point with band energies, 2 runs (9 atoms, 100 k-points): 6 s (bands at 33 k-points) and 11 s (bands at 97 k-points) on 4 vCPUs.", "Together these used 3.7 vCPU-minutes."]}}